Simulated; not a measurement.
{"material": "amorphous SiO₂/largely crystalline HfO₂ with an oxide layer of In", "family": "dipole layers between amorphous silica and largely crystalline hafnia", "design": {"dopant": "In", "codopant": null, "share": 50}, "added_cations_1e14_per_cm2": {"In": 7.26}, "method": "Learned potentials made this structure. NEP89 quenched the two films, and PET-MAD relaxed them, and then, with every mass set to 25 u, melted the middle of the stack at 5000 K, held it at 3200 K for 4.5 ps, cooled it to 1400 K in 9 ps and then to 100 K, and relaxed it. r²SCAN at 500 eV (PAW, Γ point, dipole correction) then relaxed it for up to 12 steps, towards 0.12 eV/Å. Atoms tagged 0 stayed where the potentials put them, and those tagged 2 moved as one body. The undoped stacks' and crystalline oxides' values were calculated beforehand in the DFT code, with the same PAW files. A threshold shift is the vacuum step of a blank, which is the same stack with a layer of HfO₂, less this stack's.", "check_against_measurements": "This method missed its check: for six elements, differences between mean shifts were 0.32 V off, where 0.25 was allowed and predicting no change gives 0.44. That supports a large change's direction, and not its size. The other quantities are unchecked. No measured shift was compared for In.", "limits": "There is no silicon channel, gate metal or fixed charge, and the layer was put at the interface by hand. The potentials have no explicit long-range electrostatics. PET-MAD's energies favour large dipoles more than r²SCAN's do, so it probably exaggerates differences between layers. The slab's free faces can set its gap. The melt's height is fixed by an assumed volume for each oxide, which the added thickness mostly repeats.", "note": "This is one small glass. Its step scatters from glass to glass by 0.6 to 1.2 V, depending on the layer, so only the mean of many is a prediction. A state's shares are as the DFT code divides it among the atoms, and another division would give other shares.", "zero_of_the_shifts": "The blank only adds HfO₂ to HfO₂, which should shift nothing, yet its vacuum step lies 0.26 ± 0.05 V from that of the stack with no layer, for an unknown cause. So the zero of these shifts is unsure by about that much, and those from the blank were mostly more negative than the measured ones. This layer's mean shift is negative from the blank and positive from the stack with no layer, so the calculation doesn't show which way it moves a threshold.", "threshold_shift_of_all_cells_V": {"mean": -0.026, "standard_error": 0.066, "cells": 124, "mean_from_the_stack_with_no_layer": 0.25}, "r2SCAN": {"vacuum_step_hafnia_less_silica_eV": 0.434, "slab_gap_eV": 1.876, "highest_filled_state_shares": {"O": 0.96, "Si": 0.0, "Hf": 0.04, "In": 0.0}, "lowest_empty_state_shares": {"O": 0.52, "Si": 0.05, "Hf": 0.02, "In": 0.41}, "threshold_shift_V": -1.817, "largest_force_left_eV_per_angstrom": 0.129, "dopants": {"In": {"effective_coordination_number": 4.58, "oxygen_bond_angstrom": 2.114, "share_of_its_oxygens_on_Si": 0.37, "share_of_its_oxygens_on_Hf": 0.73}}, "Si_O_Si_bridges": 40, "oxygens_on_one_Si": 16, "O_O_bonds": 0}, "structure_from_the_learned_potentials": {"cell_angstrom": [10.5, 10.5, 29.0], "elements": "O O O O O O O O Si O Si O O O Si O Si O O Si O Si O O Si Si Si O O O Si O O O Si O Si O O O Si O O O O O O O O Si Si Si Si O Si O O O O Si O O Si O Si O Si O O O Si Si Hf O O Hf Hf O O O O Hf O O O O O Hf O Hf O O O O Hf O O Hf O Hf O Hf O O O O O O Hf O O O O Hf Hf Hf O Hf O O Hf O O O Hf O Hf O O O Hf Hf O O Hf O Hf O O O Hf O Hf O O O In O In In O In O O In O O In O In O O O In", "tags": "00101010110110110010100000011110010101010110100010100010111100111010101121212222121221211112112121121212221122221211212211212212212211211112121111111111111111111111", "positions_angstrom": [[5.346, 7.885, 5.525], [6.791, 5.822, 5.926], [6.638, 8.704, 9.506], [0.037, 2.566, 6.741], [6.008, 5.11, 12.438], [3.437, 4.273, 8.16], [8.624, 5.499, 12.498], [1.665, 0.792, 5.773], [3.463, 9.712, 12.11], [6.286, 0.771, 10.164], [1.586, 2.216, 6.535], [7.404, 5.164, 10.11], [2.37, 8.59, 11.616], [2.336, 8.826, 7.272], [7.309, 10.22, 9.426], [1.857, 3.49, 10.097], [7.77, 0.373, 6.374], [4.191, 5.452, 5.902], [10.413, 2.944, 11.768], [1.474, 7.513, 7.748], [5.097, 2.203, 12.111], [8.383, 5.905, 6.195], [7.542, 0.557, 7.969], [5.347, 9.317, 7.722], [9.937, 8.491, 5.985], [5.214, 8.133, 8.836], [2.143, 9.734, 5.91], [3.286, 6.09, 11.399], [4.874, 8.948, 12.373], [4.082, 8.063, 9.893], [0.493, 4.138, 10.857], [5.153, 6.782, 7.921], [8.458, 3.424, 8.061], [6.153, 9.494, 17.949], [2.932, 2.97, 8.975], [3.748, 0.25, 10.858], [5.375, 6.476, 6.324], [6.713, 6.559, 16.259], [8.534, 5.994, 7.82], [3.034, 0.065, 13.393], [9.028, 3.075, 6.563], [7.362, 9.825, 12.6], [9.956, 4.667, 9.721], [8.937, 9.77, 6.075], [1.404, 7.61, 14.039], [9.098, 7.178, 5.449], [3.725, 9.862, 5.469], [1.899, 6.135, 6.968], [8.654, 10.024, 10.383], [8.52, 4.809, 8.931], [6.393, 8.537, 12.682], [2.922, 4.879, 6.729], [5.168, 9.394, 6.093], [10.449, 7.977, 7.44], [8.889, 9.886, 12.023], [0.84, 8.941, 5.206], [6.928, 7.354, 11.705], [9.721, 8.658, 12.765], [0.88, 5.323, 11.876], [4.611, 10.024, 17.713], [6.382, 10.398, 5.66], [2.355, 1.893, 7.922], [10.388, 8.265, 14.223], [4.296, 2.581, 9.795], [9.962, 2.136, 13.108], [8.192, 1.866, 5.866], [4.922, 1.343, 10.746], [2.261, 3.598, 5.937], [1.712, 7.22, 9.347], [8.988, 4.465, 5.711], [2.777, 7.402, 10.567], [7.318, 5.773, 11.658], [3.82, 2.351, 23.369], [3.761, 6.188, 19.227], [2.53, 4.104, 23.738], [7.492, 2.288, 15.329], [1.154, 4.102, 22.269], [0.032, 9.353, 21.972], [7.812, 5.846, 21.778], [7.806, 9.348, 21.777], [6.293, 3.919, 20.191], [3.816, 9.351, 23.369], [2.0, 4.136, 17.59], [5.285, 5.852, 21.971], [4.97, 7.601, 23.79], [4.353, 9.329, 16.213], [2.558, 9.351, 21.786], [1.248, 3.183, 16.02], [0.918, 4.837, 14.779], [7.234, 4.843, 17.127], [8.548, 8.772, 17.456], [7.776, 7.6, 23.73], [9.511, 7.08, 14.999], [5.294, 4.574, 17.84], [1.153, 7.604, 22.27], [8.732, 4.036, 15.982], [2.525, 0.601, 23.74], [2.135, 5.643, 13.396], [7.565, 5.776, 18.829], [3.822, 5.851, 23.366], [1.166, 0.7, 20.114], [6.405, 4.102, 22.264], [6.621, 0.525, 20.182], [10.217, 7.604, 23.794], [4.972, 4.101, 23.791], [2.528, 7.604, 23.742], [9.057, 3.484, 19.506], [1.296, 7.481, 20.091], [9.065, 9.351, 23.361], [2.562, 5.855, 21.785], [0.034, 2.353, 21.972], [5.281, 9.353, 21.974], [8.189, 0.515, 15.797], [9.066, 2.352, 23.362], [7.621, 9.231, 19.543], [1.822, 9.357, 19.605], [4.968, 0.602, 23.793], [4.84, 2.841, 16.831], [7.775, 0.604, 23.726], [10.215, 0.602, 23.79], [1.909, 5.759, 18.803], [0.023, 9.354, 15.423], [7.778, 4.104, 23.739], [6.291, 7.664, 20.136], [6.398, 0.603, 22.261], [7.808, 2.36, 21.778], [9.283, 5.891, 19.943], [0.037, 5.854, 21.977], [10.219, 4.1, 23.792], [1.862, 7.101, 17.121], [1.151, 0.602, 22.268], [9.066, 5.85, 23.364], [5.578, 1.663, 15.166], [9.022, 7.805, 19.96], [6.4, 7.603, 22.26], [1.036, 4.366, 20.126], [5.582, 5.783, 19.65], [0.599, 9.451, 18.03], [3.19, 3.89, 13.195], [2.56, 2.349, 21.787], [7.478, 2.265, 19.553], [5.282, 2.353, 21.973], [9.708, 0.142, 17.117], [0.5, 2.185, 14.333], [6.077, 4.074, 15.404], [6.976, 2.644, 17.457], [6.912, 8.673, 16.154], [3.722, 6.469, 14.485], [4.364, 4.215, 11.552], [2.881, 8.028, 15.634], [8.745, 0.606, 18.838], [5.68, 5.928, 14.511], [8.556, 2.785, 13.661], [9.675, 0.66, 12.553], [10.309, 7.633, 17.088], [6.427, 7.988, 14.209], [4.531, 1.147, 17.779], [3.882, 1.878, 13.878], [10.268, 5.92, 18.226], [9.373, 5.062, 14.298], [3.126, 2.623, 15.687], [3.567, 9.422, 18.766], [0.288, 1.887, 17.289], [0.413, 2.51, 19.392]]}, "structure_after_r2SCAN": {"cell_angstrom": [10.5, 10.5, 29.0], "elements": "O O O O O O O O Si O Si O O O Si O Si O O Si O Si O O Si Si Si O O O Si O O O Si O Si O O O Si O O O O O O O O Si Si Si Si O Si O O O O Si O O Si O Si O Si O O O Si Si Hf O O Hf Hf O O O O Hf O O O O O Hf O Hf O O O O Hf O O Hf O Hf O Hf O O O O O O Hf O O O O Hf Hf Hf O Hf O O Hf O O O Hf O Hf O O O Hf Hf O O Hf O Hf O O O Hf O Hf O O O In O In In O In O O In O O In O In O O O In", "tags": "00101010110110110010100000011110010101010110100010100010111100111010101121212222121221211112112121121212221122221211212211212212212211211112121111111111111111111111", "positions_angstrom": [[5.346, 7.885, 5.525], [6.791, 5.822, 5.926], [6.617, 8.696, 9.502], [0.037, 2.566, 6.741], [5.861, 5.01, 12.313], [3.437, 4.273, 8.16], [8.45, 5.38, 12.508], [1.665, 0.792, 5.773], [3.345, 9.697, 11.906], [6.276, 0.751, 10.137], [1.586, 2.216, 6.535], [7.381, 5.098, 10.067], [2.286, 8.533, 11.489], [2.336, 8.826, 7.272], [7.293, 10.206, 9.4], [1.857, 3.446, 10.117], [7.77, 0.373, 6.374], [4.191, 5.452, 5.902], [10.132, 2.782, 11.474], [1.474, 7.513, 7.748], [4.96, 2.109, 12.043], [8.383, 5.905, 6.195], [7.542, 0.557, 7.969], [5.347, 9.317, 7.722], [9.937, 8.491, 5.985], [5.214, 8.133, 8.836], [2.143, 9.734, 5.91], [3.149, 6.005, 11.376], [4.804, 9.041, 12.21], [4.07, 7.945, 9.866], [0.398, 4.026, 10.803], [5.153, 6.782, 7.921], [8.458, 3.424, 8.061], [5.794, 9.085, 17.591], [2.932, 2.97, 8.975], [3.685, 0.197, 10.622], [5.375, 6.476, 6.324], [6.848, 6.286, 15.927], [8.534, 5.994, 7.82], [2.749, 0.041, 13.098], [9.028, 3.075, 6.563], [7.34, 9.684, 12.493], [9.99, 4.703, 9.637], [8.937, 9.77, 6.075], [1.257, 7.502, 13.956], [9.098, 7.178, 5.449], [3.725, 9.862, 5.469], [1.899, 6.135, 6.968], [8.652, 9.952, 10.28], [8.52, 4.809, 8.931], [6.266, 8.474, 12.542], [2.922, 4.879, 6.729], [5.168, 9.394, 6.093], [10.449, 7.977, 7.44], [8.871, 9.722, 11.907], [0.84, 8.941, 5.206], [6.766, 7.253, 11.59], [9.626, 8.423, 12.573], [0.732, 5.119, 11.915], [4.302, 9.8, 17.48], [6.382, 10.398, 5.66], [2.355, 1.893, 7.922], [10.262, 8.198, 14.084], [4.317, 2.567, 9.72], [9.716, 1.982, 12.852], [8.192, 1.866, 5.866], [4.874, 1.285, 10.66], [2.261, 3.598, 5.937], [1.671, 7.161, 9.314], [8.988, 4.465, 5.711], [2.737, 7.317, 10.525], [7.193, 5.682, 11.607], [3.316, 1.866, 23.053], [3.388, 5.89, 19.014], [2.027, 3.619, 23.423], [7.194, 1.998, 15.022], [0.65, 3.618, 21.953], [-0.472, 8.868, 21.656], [7.308, 5.361, 21.462], [7.302, 8.863, 21.462], [5.761, 3.438, 19.853], [3.313, 8.866, 23.053], [1.969, 3.843, 17.371], [4.781, 5.367, 21.655], [4.467, 7.116, 23.474], [3.804, 9.34, 15.986], [2.054, 8.866, 21.47], [1.01, 2.98, 15.876], [0.772, 4.785, 14.801], [7.045, 4.516, 16.866], [8.311, 8.578, 17.328], [7.272, 7.115, 23.414], [9.374, 7.065, 14.93], [5.016, 4.413, 17.457], [0.65, 7.119, 21.954], [8.521, 3.676, 15.671], [2.022, 0.116, 23.424], [1.988, 5.524, 13.412], [7.172, 5.394, 18.599], [3.318, 5.366, 23.051], [0.731, 0.191, 19.844], [5.902, 3.618, 21.948], [6.279, 0.04, 19.836], [9.713, 7.119, 23.478], [4.469, 3.617, 23.475], [2.024, 7.119, 23.426], [8.527, 3.204, 19.334], [0.834, 7.064, 19.775], [8.561, 8.866, 23.045], [2.058, 5.37, 21.469], [-0.469, 1.869, 21.657], [4.777, 8.868, 21.658], [7.826, 0.177, 15.605], [8.563, 1.867, 23.046], [7.17, 8.674, 19.298], [1.527, 8.931, 19.333], [4.464, 0.118, 23.477], [4.53, 2.592, 16.616], [7.271, 0.119, 23.41], [9.711, 0.117, 23.474], [1.58, 5.326, 18.664], [-0.221, 9.443, 15.09], [7.274, 3.62, 23.423], [5.851, 7.245, 19.82], [5.894, 0.118, 21.945], [7.305, 1.875, 21.462], [8.905, 5.344, 19.674], [-0.466, 5.369, 21.662], [9.716, 3.616, 23.476], [1.519, 6.764, 17.057], [0.648, 0.118, 21.952], [8.563, 5.365, 23.048], [5.278, 1.411, 14.979], [8.618, 7.311, 19.654], [5.897, 7.118, 21.944], [0.527, 3.881, 19.809], [5.194, 5.328, 19.316], [0.349, 9.146, 17.707], [3.055, 3.793, 13.152], [2.056, 1.864, 21.471], [7.015, 1.84, 19.244], [4.778, 1.868, 21.657], [9.493, -0.11, 16.826], [0.218, 2.283, 14.066], [5.858, 3.812, 15.133], [6.668, 2.387, 17.168], [6.86, 8.543, 15.859], [3.564, 6.305, 14.5], [4.208, 4.12, 11.508], [2.591, 7.79, 15.686], [8.57, 0.571, 18.566], [5.517, 5.749, 14.391], [8.185, 2.309, 13.306], [9.77, 0.43, 12.409], [9.96, 7.282, 17.124], [6.158, 7.876, 14.042], [4.368, 0.922, 17.655], [3.634, 1.739, 13.707], [9.864, 5.394, 17.902], [9.245, 5.043, 14.31], [2.813, 2.268, 15.513], [3.299, 9.167, 18.572], [0.032, 1.645, 17.034], [-0.223, 1.969, 19.213]]}, "run_times": ["melt and quench of 2 cells with the learned potential PET-MAD, 64 runs (164 atoms): 2,241 to 4,167 s each on 4 vCPUs (AMD EPYC, Intel Xeon).", "r²SCAN relaxation, 127 runs (164 atoms): 98 to 1,196 s each on 16 vCPUs (AMD EPYC, Intel Xeon).", "HSE06 single point, 4 runs (164 atoms): 420 to 508 s each on 16 vCPUs (AMD EPYC)."]}